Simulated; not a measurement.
{"formula": "Bi3SbO7", "space_group": "P-1", "property": "point defect", "of": {"defect": "Sb vacancy", "site": ["Sb", "1b", 0, 0, 0.5]}, "method": {"name": "r²SCAN supercell at one k-point, searched from several starting structures in PBEsol, corrected for its size, and set against HSE06's band edges", "program": "VASP 6.6.1, with our DFT code for the band edges and the permittivity, and pydefect 0.10.1 for the correction"}, "notes": ["The remaining notes are on the crystal's structure and ground state.", "With spin–orbit coupling a gap in r²SCAN is usually too narrow, so it needn't be nearer the real one than the gap without."], "caution": "Some of these results are doubtful; see the notes after them.", "structure": {"cell": {"a": 6.643, "b": 7.032, "c": 7.62, "alpha": 73.5, "beta": 89.24, "gamma": 75.84}, "sites": [["Bi", "2i", 0.2611, 0.543, 0.3678], ["Bi", "2i", 0.2647, 0.4962, 0.8777], ["Bi", "2i", 0.4883, 0.009, 0.2557], ["Sb", "1a", 0, 0, 0], ["Sb", "1b", 0, 0, 0.5], ["O", "2i", 0.0942, 0.9279, 0.2687], ["O", "2i", 0.1118, 0.7026, 0.6189], ["O", "2i", 0.1141, 0.7017, 0.0355], ["O", "2i", 0.2738, 0.0576, 0.524], ["O", "2i", 0.2741, 0.0499, 0.9424], ["O", "2i", 0.4703, 0.3775, 0.1839], ["O", "2i", 0.4722, 0.3381, 0.6371]], "relaxed_in": "r²SCAN", "starting_structure": "a measured one from the Crystallography Open Database"}, "values": {"host_band_gap_eV": 3.53, "stable_charges": null, "transition_levels": [{"charges": "-4/-5", "above_valence_band_eV": null, "below_conduction_band_eV": null}], "formation_energy_with_fermi_level_at_valence_band_top_eV": {"+3": 4.05, "+2": 4.74, "-1": 7.29, "-4": null, "-5": 11.82}, "formation_energy_with_fermi_level_in_mid_gap_eV": 3.0, "growth_for_these_energies": {"favours_the_defect": "most", "chemical_potentials_from_elements_at_0_K_eV": {"Sb": -3.28}, "in_equilibrium_with": ["O₂ gas at 1000 K and 1 bar", "solid Bi₂O₃ from the Materials Project"]}, "opposite_growth": {"chemical_potentials_from_elements_at_0_K_eV": {"Sb": -0.34}, "in_equilibrium_with": ["elemental Bi", "solid BiSbO₄ from the Materials Project"], "adds_to_formation_energy_eV": 2.94}}, "ground_state": {"method": "r²SCAN", "program": "our DFT code", "energy_above_hull_meV_per_atom": 0, "magnetic_order": "none"}, "notes_on_the_results": {"notes": ["Charges from +3 to −5 were calculated, in a supercell of 66 atoms whose images lie 10.0 Å apart. There, at one mean-value k-point, away from Γ, VASP relaxed 72 defect structures with PBEsol, and then, with r²SCAN, the best at each charge that the defect held. A relaxation stops, often at its first step in the second functional, once it is predicted to gain under 4 meV more in the first or 8 meV in the second, and that gain is counted. One that runs out of steps may have up to 50 meV left. The size correction (after Kumagai and Oba) uses a static permittivity of 18 to 54 by axis. Of two sites it is on the one that is lowest at a charge of −5, by 0.40 eV in PBEsol. Its other charges were started only there, and on another site its levels may differ.", "Aligned by the mean electrostatic potential, HSE06's valence-band top lies 0.51 eV below r²SCAN's, and its conduction-band bottom 0.22 eV above r²SCAN's, whose gap is 2.80 eV with the supercell's settings. These values leave out spin–orbit coupling, which narrows the ground state's gap by 0.25 eV. Unless it is said below, a deep level stays put while those edges move, so its depth changes by that edge's shift.", "The level (−4/−5) isn't settled: at a charge of −4, the search for a trapped hole found only one that has at most a quarter of its orbital on any one atom, and whose depth this method can't give. Such a carrier can still be a small polaron that one atom shares with its neighbours. By r²SCAN or r²SCAN+rVV10, with the self-interaction taken out, most that we examined had over two thirds of their orbital on seven atoms. Whatever that state's energy, the charges −3 and −5 cross 0.96 eV above the valence-band top and 2.57 eV below the conduction-band bottom.", "At a charge of −5, its 6 nearest O (at first 1.98 to 2.02 Å away) move by 0.1 to 0.7 Å outwards. At a charge of −1, with two unpaired electrons and 89% of the atoms' spin on two O, one O atom nearby moves 1.2 Å, and then has 1 O at 1.23 Å, while 2 other O atoms move 0.6 to 0.7 Å away from the site. At a charge of 0, with one unpaired electron and 62% of the atoms' spin on two O, one O atom nearby moves 1.2 Å, and then has 1 O at 1.23 Å, while one other O atom moves 0.7 Å away from the site. At a charge of +2, with one unpaired electron and 83% of the atoms' spin on two O, one O atom nearby moves 2.8 Å, into the empty site, and then has 2 O at 1.44 Å, and 5 atoms have between them formed 3 O–O bonds of 1.35 to 1.45 Å. At a charge of +3, one O atom nearby moves 2.8 Å, into the empty site, and then has 2 O at 1.38 to 1.45 Å.", "At a charge of −3 it or the atoms near it can rearrange, but the best such structure that was found misses being stable by 0.35 eV where it comes nearest: one O atom nearby moves 1.3 Å, and then has 1 O at 1.49 Å, while one other O atom moves 0.8 Å away from the site.", "The following capture's numbers are only for information, and aren't settled, since the energy of one of its two charges isn't. At a charge of −1 the defect can capture an electron from the conduction-band bottom, which frees 2.21 eV. The atoms then rearrange, by 15.1 amu^½ Å in mass-weighted distance, and give 1.39 eV to phonons, so the emission peaks at 0.83 eV. Of that relaxation, 0.27 eV is the correction for the cell's size, mostly for the ions' polarisation beyond it. The motion and its forces are only those within the cell. An atom moves by 1.5 Å or more, so that distance is too long if a like site lies nearer. By the forces that set off that motion, the phonons' mean energy is 80 meV, and so the Huang–Rhys factor is 17. That makes the band 0.78 eV wide at half its height in the cold, and 0.82 eV at 300 K. The two states' parabolas cross 0.12 eV up, which is the classical barrier to capture without light. Any error in HSE06's gap passes into these energies. This capture is at the level (−1/−2), 1.31 eV above the valence-band top and 2.21 eV below the conduction-band bottom. That isn't among the levels above, since the state at a charge of −2 misses being stable by 0.18 eV where it comes nearest. In that state, with one unpaired electron and 82% of the atoms' spin on two O, one O atom nearby moves 1.2 Å, and then has 1 O at 1.36 Å, while 2 other O atoms move 0.6 to 0.8 Å away from the site.", "At a charge of +3 and +1 at least one starting structure didn't settle, or rearranged the whole cell, and is left out. At a charge of −3 or above, the vacancy's holes can bond the anions around it in many ways. So further starting structures brought those anions together, or moved one towards the empty site. The most promising new structures, if any, were also relaxed in r²SCAN, and count where it finds them clearly lower. A still lower one isn't ruled out. At a charge of −5 the correction for the cell's size is 2.8 eV. It takes the charge as a point, and hasn't been tested here at so high a charge, so what rests on that state is less sure than usual.", "These further numbers aren't settled. A state at a charge of −4 isn't counted, since a carrier might trap itself more deeply. If it is counted, then by r²SCAN's own states, at +3, +2, +1, 0, −1, −2, −3, −4 and −5, the metastable (−4/−5) lies 0.64 eV above the valence-band top, and (−1/−5) lies 1.13 eV above the valence-band top. A carrier in a wide orbital is counted from its band edge there, and moves with it from r²SCAN to HSE06. The energy of a hole in a wide orbital depends on the cell. At its one k-point, the perfect crystal's highest filled level lies 0.04 eV below the valence-band top. At a charge of −4 the search for a trapped hole found one that is bound by 1.10 eV, but only 23% of it lies on its leading atom. The distortion that traps the hole costs 0.74 eV, so that its light would peak at 1.68 eV.", "The closed shell at a charge of +1 came out unstable beside a stable open one, from whose structure it wasn't started. So a lower form or spin of it may have been missed, and its energy and levels aren't settled. A separate search, for the crystal's neutral vacancies, which our DFT code relaxed from a learned potential's guesses, found this defect lower, with a formation energy at the valence-band top of 5.67 eV at a charge of 0, though perhaps on another site. So a stable charge or a level may be missing or wrong here. Whether a charge more positive than −4 is stable isn't known, since that turns on an energy that this method can't give.", "These numbers aren't settled, and are only for information. The charges that came out stable are +3, +2, 0, −1 and −5. With the Fermi level at the valence-band top, the formation energy came out at 5.89 eV at a charge of +1, 6.41 eV at 0, 8.60 eV at −2, 9.91 eV at −3 and 11.57 eV or less at −4. A bound isn't a run's energy, but that of the next charge with a weakly bound carrier added. Counted from the valence-band top, the runs put the level (+3/+2) at 0.69 eV, the level (+2/0) at 0.84 eV, the level (0/−1) at 0.87 eV and the level (−1/−5) at 1.13 eV.", "O₂ is taken as no richer than at 1000 K and 1 bar, and all else is at 0 K. With the Fermi level less than 1.16 eV below the conduction-band bottom its energy is below zero, so it would form until it had pushed the Fermi level back.", "The size correction reaches 2.8 eV, so the energy at a charge of −5 is less sure. Each charge's spin was chosen at a k-point that splits degenerate levels, and in PBEsol unless another came close there, so a higher one may be the true one. Only the nearest neighbours are listed, so longer bonds may be left out. In such a compound of Bi, HSE06's gap may be too wide as well as too narrow, and the levels' depths err with it. The edges' error also passes into the formation energies of charged states, and of those with a shallow or localised carrier.", "The remaining notes are on the crystal's structure and ground state.", "Without spin–orbit coupling, a wide gap in r²SCAN of an oxide of Bi is typically within about 10% of the measured edge of absorption."], "on_the_method": {"known_error": "This sort of defect wasn't checked systematically, but donors' levels deeper than 0.1 eV were 0.4 eV from measured ones on average, and anion vacancies' 0.6 eV; formation energies were 0.5 eV off for Schottky and Frenkel pairs, nearly all in halides, and a like calculation of neutral oxygen vacancies was 0.8 eV off."}}, "run_times": {"this_property": ["Our DFT code, r²SCAN single point (22 atoms, 36 k-points): 13 s on 4 vCPUs (Intel Xeon 6975P-C).", "Our DFT code, HSE06 single point with band energies (22 atoms, 36 k-points, bands at 3 k-points): 4.4 min on 16 vCPUs (AMD EPYC).", "Our DFT code, r²SCAN single point with band energies (22 atoms, 60 k-points, bands at 4 k-points): 10 s on 16 vCPUs (AMD EPYC).", "Our DFT code, r²SCAN DFPT Γ-point phonons, permittivity and Born charges with their ground state (22 atoms, 48 k-points, further k-points of its own for the field's response): 2.1 min on 16 vCPUs (AMD EPYC).", "pydefect, finite-size charge corrections, 91 runs: 2 to 6 s each on 4 vCPUs (AMD EPYC), summing to 3.9 min.", "Its runs, timed or not, include those on the perfect crystal, and any on an element, but not those behind its hull of competing phases."]}}